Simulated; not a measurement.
{"material": "amorphous SiO₂/largely crystalline HfO₂ with an oxide layer of 75% Eu and 25% Ga", "family": "dipole layers between amorphous silica and largely crystalline hafnia", "design": {"dopant": "Ga", "codopant": "Eu", "share": 75}, "added_cations_1e14_per_cm2": {"Eu": 5.44, "Ga": 1.81}, "method": "Learned potentials made this structure. NEP89 quenched the two films, and PET-MAD relaxed them, and then, with every mass set to 25 u, melted the middle of the stack at 5000 K, held it at 3200 K for 4.5 ps, cooled it to 1400 K in 9 ps and then to 100 K, and relaxed it. r²SCAN in VASP at 420 eV (PAW, Γ point, dipole correction) then relaxed it for up to 12 steps, towards 0.12 eV/Å. Atoms tagged 0 stayed where the potentials put them, and those tagged 2 moved as one body. A threshold shift is the vacuum step of a blank, which is the same stack with a layer of HfO₂, less this stack's. The learned potential is poor for open 4f shells, so it melted Y in place of Eu, and only the DFT relaxation tells the two apart. There Eu is trivalent, with its 4f electrons held in the core, so their levels are left out of the gap. Our DFT code has no PAW file of Eu, Gd or Yb with 4f in the core, so VASP calculated these cells. The undoped ones are our DFT code's.", "check_against_measurements": "This method missed its check: for six elements, differences between mean shifts were 0.32 V off, where 0.25 was allowed and predicting no change gives 0.44. That supports a large change's direction, and not its size. The other quantities are unchecked. No measured shift was compared for Eu. No measured shift was compared for Ga.", "limits": "There is no silicon channel, gate metal or fixed charge, and the layer was put at the interface by hand. The potentials have no explicit long-range electrostatics. PET-MAD's energies favour large dipoles more than r²SCAN's do, so it probably exaggerates differences between layers. The slab's free faces can set its gap. The melt's height is fixed by an assumed volume for each oxide, which the added thickness mostly repeats.", "note": "This is one small glass. Its step scatters from glass to glass by 0.6 to 1.2 V, depending on the layer, so only the mean of many is a prediction. A state's shares are of its weight inside VASP's PAW spheres, and another division would give other shares.", "zero_of_the_shifts": "The blank only adds HfO₂ to HfO₂, which should shift nothing, yet its vacuum step lies 0.26 ± 0.05 V from that of the stack with no layer, for an unknown cause. So the zero of these shifts is unsure by about that much, and those from the blank were mostly more negative than the measured ones.", "threshold_shift_of_all_cells_V": {"mean": -0.338, "standard_error": 0.074, "cells": 128, "mean_from_the_stack_with_no_layer": -0.073}, "r2SCAN": {"vacuum_step_hafnia_less_silica_eV": -1.629, "slab_gap_eV": 4.138, "highest_filled_state_shares": {"O": 0.97, "Si": 0.01, "Hf": 0.0, "Eu": 0.02, "Ga": 0.0}, "lowest_empty_state_shares": {"O": 0.14, "Si": 0.0, "Hf": 0.86, "Eu": 0.0, "Ga": 0.0}, "threshold_shift_V": 0.895, "largest_force_left_eV_per_angstrom": 0.318, "dopants": {"Eu": {"effective_coordination_number": 5.24, "oxygen_bond_angstrom": 2.314, "share_of_its_oxygens_on_Si": 0.5, "share_of_its_oxygens_on_Hf": 0.58}, "Ga": {"effective_coordination_number": 3.98, "oxygen_bond_angstrom": 1.849, "share_of_its_oxygens_on_Si": 0.12, "share_of_its_oxygens_on_Hf": 0.75}}, "Si_O_Si_bridges": 41, "oxygens_on_one_Si": 14, "O_O_bonds": 0}, "structure_from_the_learned_potentials": {"cell_angstrom": [10.5, 10.5, 29.0], "elements": "O O Si O O O O O O O Si O O O Si Si O O Si Si O O Si Si O O Si O Si Si O Si Si Si Si Si O Si Si O Si O Si O O O O O Si O O O O O O Si O O O O O O O Si O O Si O O O O O O Hf Hf Hf O O O Hf O O O O O Hf O O O Hf Hf Hf O O O Hf O O O O O Hf O O O O O O O Hf O O O O Hf O Hf O O Hf Hf O O O Hf O O O O O Hf O Hf Hf Hf Hf O Hf O O O Hf O Hf O O Eu Eu O O O O O Eu O Eu Ga Ga Eu O Eu O O O", "tags": "10100010110100101111011010000011100011111111101011110000100000100001011122112221211122111112122221211212212122121111121221112222222111121112222111111111111111111111", "positions_angstrom": [[8.756, 8.482, 10.047], [10.096, 2.97, 6.024], [2.203, 0.109, 11.128], [10.276, 7.886, 8.147], [8.275, 9.634, 7.504], [0.673, 5.413, 7.265], [8.599, 4.877, 10.266], [6.567, 9.819, 5.359], [1.014, 6.239, 9.698], [9.672, 1.889, 12.803], [7.968, 6.648, 6.373], [3.408, 4.954, 13.866], [10.433, 0.871, 7.568], [6.603, 4.826, 8.365], [6.301, 6.981, 12.272], [10.237, 1.318, 6.014], [8.084, 4.126, 12.929], [7.412, 10.076, 15.388], [6.275, 9.415, 16.411], [1.947, 5.461, 10.834], [8.426, 7.992, 5.517], [0.934, 5.746, 12.108], [4.957, 4.641, 14.02], [3.906, 7.888, 7.923], [3.189, 6.526, 11.055], [9.047, 0.356, 5.389], [1.273, 0.52, 8.399], [5.052, 3.951, 6.543], [8.095, 9.594, 5.891], [8.754, 8.41, 8.455], [10.092, 7.907, 13.71], [3.838, 8.004, 10.98], [3.037, 2.588, 9.635], [2.573, 0.771, 5.859], [4.541, 2.48, 6.994], [5.128, 10.182, 6.024], [3.159, 1.395, 10.79], [0.383, 1.068, 13.56], [8.568, 1.23, 11.784], [7.676, 7.651, 12.821], [6.982, 4.965, 9.957], [5.127, 8.036, 11.963], [6.824, 3.301, 12.317], [2.759, 4.098, 10.268], [0.257, 3.616, 11.001], [2.347, 10.496, 7.295], [5.848, 7.968, 15.866], [4.578, 6.407, 7.774], [9.528, 3.476, 10.021], [8.822, 1.993, 10.356], [6.567, 6.294, 10.807], [6.369, 3.723, 10.799], [7.896, 7.128, 7.942], [5.435, 1.147, 6.706], [3.135, 2.264, 6.198], [9.962, 4.317, 6.986], [7.113, 1.694, 12.306], [4.354, 2.448, 8.6], [2.32, 7.533, 7.684], [6.473, 6.124, 6.016], [8.878, 5.3, 6.263], [1.109, 0.936, 5.178], [4.164, 8.394, 9.435], [0.96, 6.769, 8.159], [9.624, 3.639, 8.433], [4.681, 8.892, 6.909], [5.628, 5.337, 7.166], [1.75, 2.063, 8.795], [3.78, 10.468, 5.1], [2.924, 9.225, 11.522], [5.455, 3.341, 13.199], [1.265, 10.227, 9.805], [5.745, 5.69, 21.89], [7.0, 2.188, 23.471], [8.634, 3.94, 18.272], [6.085, 2.126, 19.807], [8.468, 5.692, 22.076], [5.746, 2.188, 21.889], [5.708, 0.439, 23.846], [3.004, 7.28, 18.33], [5.706, 7.445, 23.845], [1.796, 0.197, 19.438], [10.208, 0.019, 14.578], [9.768, 5.71, 18.246], [0.453, 3.94, 23.837], [9.584, 7.44, 22.364], [2.127, 5.289, 18.794], [9.746, 7.452, 20.172], [4.632, 3.941, 20.204], [3.521, 0.562, 18.153], [8.491, 7.51, 18.398], [7.002, 9.187, 23.471], [6.894, 9.114, 17.948], [3.22, 2.191, 22.085], [5.748, 9.185, 21.888], [9.583, 3.94, 22.363], [0.454, 0.44, 23.838], [7.073, 7.533, 19.919], [8.47, 9.189, 22.077], [4.961, 2.375, 18.048], [10.199, 2.493, 18.061], [4.332, 7.443, 22.375], [7.598, 1.844, 18.209], [8.15, 7.438, 23.894], [2.895, 3.94, 23.897], [4.576, 7.366, 20.245], [5.707, 3.942, 23.846], [2.392, 2.471, 18.794], [8.147, 3.94, 23.89], [1.745, 9.189, 23.471], [10.151, 3.919, 20.213], [0.453, 7.44, 23.838], [4.615, 5.807, 18.183], [1.128, 8.165, 17.829], [5.966, 5.772, 19.734], [4.03, 9.071, 18.406], [0.69, 2.043, 19.774], [0.496, 5.684, 21.881], [7.184, 3.923, 19.749], [1.746, 5.688, 23.47], [7.002, 5.69, 23.471], [1.849, 7.494, 20.07], [4.575, 0.547, 20.131], [7.234, 5.849, 18.046], [9.583, 0.441, 22.365], [3.218, 9.193, 22.085], [2.894, 0.441, 23.9], [3.218, 5.692, 22.084], [0.493, 2.188, 21.883], [8.149, 0.439, 23.892], [4.334, 0.441, 22.376], [9.824, 0.558, 20.218], [8.677, 9.285, 13.976], [0.62, 9.102, 19.606], [5.688, 9.115, 19.75], [4.334, 3.943, 22.374], [2.591, 6.76, 16.337], [3.624, 4.023, 18.334], [2.856, 3.771, 16.472], [0.495, 9.185, 21.883], [8.466, 2.189, 22.077], [1.747, 2.19, 23.469], [2.892, 7.44, 23.898], [0.54, 5.832, 19.822], [5.864, 5.945, 13.496], [8.74, 7.407, 16.301], [0.396, 7.293, 15.806], [6.386, 2.262, 16.296], [8.705, 10.166, 12.174], [9.423, 9.385, 18.376], [5.485, 4.35, 15.536], [2.344, 0.637, 16.65], [5.285, 0.215, 16.673], [9.622, 7.243, 11.558], [7.972, 3.813, 16.431], [6.929, 6.079, 15.869], [8.412, 0.3, 18.924], [2.452, 5.203, 15.382], [10.353, 4.078, 13.183], [1.036, 2.368, 14.264], [1.231, 2.353, 16.442], [0.612, 5.179, 15.074], [7.018, 0.264, 20.109], [1.294, 0.403, 12.42]]}, "structure_after_r2SCAN": {"cell_angstrom": [10.5, 10.5, 29.0], "elements": "O O Si O O O O O O O Si O O O Si Si O O Si Si O O Si Si O O Si O Si Si O Si Si Si Si Si O Si Si O Si O Si O O O O O Si O O O O O O Si O O O O O O O Si O O Si O O O O O O Hf Hf Hf O O O Hf O O O O O Hf O O O Hf Hf Hf O O O Hf O O O O O Hf O O O O O O O Hf O O O O Hf O Hf O O Hf Hf O O O Hf O O O O O Hf O Hf Hf Hf Hf O Hf O O O Hf O Hf O O Eu Eu O O O O O Eu O Eu Ga Ga Eu O Eu O O O", "tags": "10100010110100101111011010000011100011111111101011110000100000100001011122112221211122111112122221211212212122121111121221112222222111121112222111111111111111111111", "positions_angstrom": [[8.732, 8.571, 10.023], [10.096, 2.97, 6.024], [2.158, 0.111, 11.121], [10.276, 7.886, 8.147], [8.275, 9.634, 7.504], [0.673, 5.413, 7.265], [8.49, 4.633, 10.33], [6.567, 9.819, 5.359], [1.05, 6.265, 9.698], [9.388, 1.749, 12.734], [7.968, 6.648, 6.373], [3.308, 4.989, 13.531], [10.433, 0.871, 7.568], [6.603, 4.826, 8.365], [6.311, 6.997, 12.111], [10.237, 1.318, 6.014], [7.83, 3.988, 12.961], [7.438, 10.697, 15.185], [6.28, 9.822, 15.98], [2.012, 5.492, 10.823], [8.426, 7.992, 5.517], [0.937, 5.658, 12.041], [4.831, 4.674, 13.832], [3.906, 7.888, 7.923], [3.233, 6.578, 11.038], [9.047, 0.356, 5.389], [1.273, 0.52, 8.399], [5.052, 3.951, 6.543], [8.095, 9.594, 5.891], [8.754, 8.41, 8.455], [10.092, 8.065, 13.476], [3.852, 8.074, 10.955], [3.03, 2.585, 9.635], [2.573, 0.771, 5.859], [4.541, 2.48, 6.994], [5.128, 10.182, 6.024], [3.116, 1.402, 10.803], [0.167, 0.982, 13.438], [8.317, 1.078, 11.683], [7.677, 7.443, 12.881], [6.93, 4.934, 9.95], [5.208, 8.132, 11.844], [6.603, 3.22, 12.243], [2.745, 4.103, 10.252], [0.167, 3.388, 10.966], [2.347, 10.496, 7.295], [6.174, 8.469, 15.09], [4.578, 6.407, 7.774], [9.444, 3.284, 9.979], [8.687, 1.816, 10.248], [6.68, 6.382, 10.653], [6.087, 3.854, 10.826], [7.896, 7.128, 7.942], [5.435, 1.147, 6.706], [3.135, 2.264, 6.198], [9.962, 4.317, 6.986], [6.845, 1.634, 12.053], [4.354, 2.448, 8.6], [2.32, 7.533, 7.684], [6.473, 6.124, 6.016], [8.878, 5.3, 6.263], [1.109, 0.936, 5.178], [4.143, 8.458, 9.41], [0.96, 6.769, 8.159], [9.624, 3.639, 8.433], [4.681, 8.892, 6.909], [5.628, 5.337, 7.166], [1.752, 2.061, 8.783], [3.78, 10.468, 5.1], [2.907, 9.246, 11.544], [5.31, 3.228, 13.257], [1.271, 10.198, 9.778], [5.752, 6.039, 21.417], [7.007, 2.537, 22.998], [8.638, 4.307, 17.848], [6.08, 2.461, 19.341], [8.475, 6.041, 21.604], [5.753, 2.538, 21.416], [5.715, 0.788, 23.373], [3.036, 7.593, 17.977], [5.713, 7.794, 23.373], [1.766, 0.549, 19.017], [10.084, -0.067, 14.501], [9.788, 6.113, 17.741], [0.46, 4.29, 23.365], [9.591, 7.789, 21.891], [2.152, 5.611, 18.399], [9.73, 7.795, 19.709], [4.652, 4.277, 19.762], [3.516, 0.893, 17.729], [8.432, 7.875, 17.991], [7.009, 9.536, 22.998], [6.789, 9.311, 17.491], [3.227, 2.54, 21.612], [5.755, 9.534, 21.415], [9.59, 4.289, 21.89], [0.461, 0.789, 23.366], [7.061, 7.866, 19.507], [8.477, 9.538, 21.604], [4.95, 2.665, 17.63], [10.133, 2.786, 17.715], [4.339, 7.792, 21.903], [7.606, 2.244, 17.791], [8.156, 7.788, 23.421], [2.902, 4.29, 23.425], [4.562, 7.698, 19.787], [5.714, 4.292, 23.373], [2.385, 2.839, 18.408], [8.154, 4.289, 23.417], [1.752, 9.538, 22.998], [10.12, 4.299, 19.746], [0.46, 7.789, 23.366], [4.631, 6.14, 17.771], [1.2, 8.52, 17.441], [5.979, 6.104, 19.286], [3.998, 9.4, 18.009], [0.704, 2.372, 19.356], [0.503, 6.033, 21.409], [7.165, 4.283, 19.283], [1.753, 6.037, 22.997], [7.008, 6.039, 22.998], [1.829, 7.829, 19.663], [4.579, 0.878, 19.703], [7.256, 6.2, 17.594], [9.59, 0.79, 21.892], [3.225, 9.542, 21.612], [2.901, 0.79, 23.428], [3.225, 6.041, 21.611], [0.5, 2.537, 21.41], [8.156, 0.788, 23.42], [4.341, 0.79, 21.904], [9.83, 0.886, 19.787], [8.468, 9.225, 14.03], [0.615, 9.446, 19.17], [5.668, 9.46, 19.297], [4.341, 4.292, 21.901], [2.667, 7.017, 15.953], [3.668, 4.34, 17.908], [2.93, 4.044, 16.095], [0.502, 9.535, 21.41], [8.473, 2.538, 21.604], [1.754, 2.539, 22.997], [2.899, 7.79, 23.426], [0.536, 6.182, 19.355], [5.725, 5.898, 13.176], [8.702, 7.901, 15.835], [0.436, 7.525, 15.516], [6.467, 2.483, 15.758], [8.364, 10.046, 12.183], [9.394, 9.719, 17.938], [5.418, 4.62, 15.343], [2.342, 0.988, 16.262], [5.189, 0.498, 16.292], [9.685, 7.309, 11.499], [8.074, 4.189, 15.982], [6.999, 6.291, 15.311], [8.47, 0.71, 18.456], [2.41, 5.45, 15.032], [10.142, 4.028, 13.036], [0.841, 2.344, 13.995], [1.184, 2.747, 16.1], [0.567, 5.234, 14.928], [7.007, 0.585, 19.571], [1.117, 0.345, 12.311]]}, "run_times": ["melt and quench of 2 cells with the learned potential PET-MAD, 64 runs (164 atoms): 2,820 to 4,438 s each on 4 vCPUs (AMD EPYC, Intel Xeon).", "r²SCAN relaxation in VASP, 128 runs (164 atoms): 998 to 4,667 s each on 16 vCPUs (AMD EPYC, Intel Xeon).", "HSE06 single point in VASP, 4 runs (164 atoms): 1,735 to 1,908 s each on 16 vCPUs (AMD EPYC, Intel Xeon)."]}